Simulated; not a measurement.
{"formula": "Mg2AgAu4Sn", "space_group": "R-3m", "property": "Bader charges", "method": {"name": "r²SCAN, with Bader's analysis of the density", "program": "our DFT code", "known_error": "In our tests on over 100 crystals, our DFT code's and VASP's mean charges of an element differed by 0.01 e in the median, and by about 0.3 e at most, in perchlorates, where our DFT code's match a calculation with all the electrons."}, "notes": ["Sites are numbered by element in the order of the structure's list, and are given only where an element's atoms differ by 0.05 e or more.", "A Bader charge is not an oxidation state: in a salt it's usually smaller, and in an alloy it also counts how the atoms share the space.", "Our own script averages the atoms' charges, and gives any maximum of the density on a bond between two like atoms of a non-metal or metalloid to those atoms.", "Electrons between the atoms, as in an electride, count as an atom's unless the density has a maximum there.", "The values leave out spin–orbit coupling."], "values": {"mean_charges_e": {"Mg": 1.64, "Ag": 0.08, "Au": -0.98, "Sn": 0.55}, "charges_of_unlike_sites_e": {"Au1": -1.01, "Au2": -0.95}, "mean_basin_volumes_Å3": {"Mg": 5.8, "Ag": 16.9, "Au": 24.7, "Sn": 19.0}}, "structure": {"cell": {"a": 4.667, "c": 23.301}, "sites": [["Mg", "6c", 0, 0, 0.2549], ["Ag", "3a", 0, 0, 0], ["Au", "6c", 0, 0, 0.1224], ["Au", "6c", 0, 0, 0.3747], ["Sn", "3b", 0, 0, 0.5]], "relaxed_in": "r²SCAN", "starting_structure": "a calculated one from the Alexandria database"}, "ground_state": {"method": "r²SCAN", "program": "our DFT code", "energy_above_hull_meV_per_atom": 59, "magnetic_order": "none"}, "run_times": {"this_property": ["Our DFT code, r²SCAN single point with Bader charges (8 atoms, 784 k-points): 36 s on 4 vCPUs (AMD EPYC)."]}}